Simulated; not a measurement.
{"formula": "C26H36N4O8Zn", "space_group": "P-1", "property": "electric field gradients and quadrupole couplings", "method": {"name": "r²SCAN+rVV10", "program": "dft", "known_error": "In our tests on 74 crystals, 83 quadrupole couplings of various elements lay typically 10% from the measured ones, and within 25% four times in five, though small ones can be far off."}, "notes": ["The gradients are for atoms at rest. Vzz is the tensor's principal value of largest size. A coupling is the size of eQVzz/h, for the isotope's tabulated quadrupole moment Q (Stone, IAEA, INDC(NDS)-0833, 2021). A site's number counts its element's sites in the structure's order.", "Our tests had no ²H, and no ¹⁴N in a molecule. Where water or a CH₃, NH₃ or NH₄ group turns, a measured coupling is an average, and can be far smaller.", "The remaining notes are on the crystal's structure and ground state.", "The gap in r²SCAN+rVV10 is typically 20 to 30% too narrow, by our tests."], "caution": "Some of these results are doubtful; see the notes after them.", "values": {"sites": {"N1": {"Vzz_1e21_V_per_m2": -7.17, "asymmetry": 0.23, "Vzz_axis": "at 59° to its shortest bond (to C)", "isotope": "14N", "quadrupole_coupling_size_MHz": 3.54, "highest_NQR_line_MHz": 2.86}, "N2": {"Vzz_1e21_V_per_m2": -9.38, "asymmetry": 0.25, "Vzz_axis": "at 66° to the line to its nearest atom, an H", "isotope": "14N", "quadrupole_coupling_size_MHz": 4.64, "highest_NQR_line_MHz": 3.77}, "H1": {"Vzz_1e21_V_per_m2": 2.6, "asymmetry": 0.03, "isotope": "2H", "quadrupole_coupling_size_MHz": 0.18, "highest_NQR_line_MHz": 0.136}, "H2": {"Vzz_1e21_V_per_m2": 2.68, "asymmetry": 0.03, "isotope": "2H", "quadrupole_coupling_size_MHz": 0.185, "highest_NQR_line_MHz": 0.14}, "H3": {"Vzz_1e21_V_per_m2": 2.8, "asymmetry": 0.08, "isotope": "2H", "quadrupole_coupling_size_MHz": 0.194, "highest_NQR_line_MHz": 0.149}, "H4": {"Vzz_1e21_V_per_m2": 3.37, "asymmetry": 0.16, "isotope": "2H", "quadrupole_coupling_size_MHz": 0.233, "highest_NQR_line_MHz": 0.184}, "H5": {"Vzz_1e21_V_per_m2": 2.8, "asymmetry": 0.04, "isotope": "2H", "quadrupole_coupling_size_MHz": 0.194, "highest_NQR_line_MHz": 0.147}, "H6": {"Vzz_1e21_V_per_m2": 2.54, "asymmetry": 0.04, "isotope": "2H", "quadrupole_coupling_size_MHz": 0.176, "highest_NQR_line_MHz": 0.134}, "H7": {"Vzz_1e21_V_per_m2": 2.76, "asymmetry": 0.05, "isotope": "2H", "quadrupole_coupling_size_MHz": 0.19, "highest_NQR_line_MHz": 0.145}, "H8": {"Vzz_1e21_V_per_m2": 2.81, "asymmetry": 0.05, "isotope": "2H", "quadrupole_coupling_size_MHz": 0.194, "highest_NQR_line_MHz": 0.148}, "H9": {"Vzz_1e21_V_per_m2": 3.41, "asymmetry": 0.09, "isotope": "2H", "quadrupole_coupling_size_MHz": 0.236, "highest_NQR_line_MHz": 0.182}, "H10": {"Vzz_1e21_V_per_m2": 2.82, "asymmetry": 0.06, "isotope": "2H", "quadrupole_coupling_size_MHz": 0.195, "highest_NQR_line_MHz": 0.149}, "H11": {"Vzz_1e21_V_per_m2": 3.1, "asymmetry": 0.11, "isotope": "2H", "quadrupole_coupling_size_MHz": 0.215, "highest_NQR_line_MHz": 0.167}, "H12": {"Vzz_1e21_V_per_m2": 2.77, "asymmetry": 0.02, "isotope": "2H", "quadrupole_coupling_size_MHz": 0.192, "highest_NQR_line_MHz": 0.145}, "H13": {"Vzz_1e21_V_per_m2": 3.05, "asymmetry": 0.14, "isotope": "2H", "quadrupole_coupling_size_MHz": 0.211, "highest_NQR_line_MHz": 0.165}, "H14": {"Vzz_1e21_V_per_m2": 2.67, "asymmetry": 0.02, "isotope": "2H", "quadrupole_coupling_size_MHz": 0.185, "highest_NQR_line_MHz": 0.14}, "H15": {"Vzz_1e21_V_per_m2": 2.85, "asymmetry": 0.06, "isotope": "2H", "quadrupole_coupling_size_MHz": 0.197, "highest_NQR_line_MHz": 0.15}, "H16": {"Vzz_1e21_V_per_m2": 2.67, "asymmetry": 0.02, "isotope": "2H", "quadrupole_coupling_size_MHz": 0.184, "highest_NQR_line_MHz": 0.139}, "H17": {"Vzz_1e21_V_per_m2": 2.71, "asymmetry": 0.02, "isotope": "2H", "quadrupole_coupling_size_MHz": 0.187, "highest_NQR_line_MHz": 0.141}, "H18": {"Vzz_1e21_V_per_m2": 3.39, "asymmetry": 0.1, "isotope": "2H", "quadrupole_coupling_size_MHz": 0.235, "highest_NQR_line_MHz": 0.182}, "Zn": {"Vzz_1e21_V_per_m2": -3.52, "asymmetry": 0.25, "isotope": "67Zn", "quadrupole_coupling_size_MHz": 10.4, "highest_NQR_line_MHz": 3.08}, "C1": {"Vzz_1e21_V_per_m2": 3.07, "asymmetry": 0.76}, "C2": {"Vzz_1e21_V_per_m2": 1.97, "asymmetry": 0.56}, "C3": {"Vzz_1e21_V_per_m2": 2.77, "asymmetry": 0.33}, "C4": {"Vzz_1e21_V_per_m2": 2.79, "asymmetry": 0.32}, "C5": {"Vzz_1e21_V_per_m2": 3.69, "asymmetry": 0.31}, "C6": {"Vzz_1e21_V_per_m2": 3.27, "asymmetry": 0.08}, "C7": {"Vzz_1e21_V_per_m2": 3.21, "asymmetry": 0.08}, "C8": {"Vzz_1e21_V_per_m2": 3.86, "asymmetry": 0.04}, "C9": {"Vzz_1e21_V_per_m2": 2.97, "asymmetry": 0.8}, "C10": {"Vzz_1e21_V_per_m2": 3.06, "asymmetry": 0.01}, "C11": {"Vzz_1e21_V_per_m2": 2.24, "asymmetry": 0.09}, "C12": {"Vzz_1e21_V_per_m2": -0.46, "asymmetry": 0.43}, "C13": {"Vzz_1e21_V_per_m2": -0.51, "asymmetry": 0.25}, "O1": {"Vzz_1e21_V_per_m2": -12.6, "asymmetry": 0.62, "isotope": "17O", "quadrupole_coupling_size_MHz": 7.79, "highest_NQR_line_MHz": 2.2}, "O2": {"Vzz_1e21_V_per_m2": -12.4, "asymmetry": 0.58, "isotope": "17O", "quadrupole_coupling_size_MHz": 7.65, "highest_NQR_line_MHz": 2.17}, "O3": {"Vzz_1e21_V_per_m2": -12.1, "asymmetry": 0.86, "isotope": "17O", "quadrupole_coupling_size_MHz": 7.5, "highest_NQR_line_MHz": 2.03}, "O4": {"Vzz_1e21_V_per_m2": -12.4, "asymmetry": 0.85, "isotope": "17O", "quadrupole_coupling_size_MHz": 7.66, "highest_NQR_line_MHz": 2.08}}}, "structure": {"cell": {"a": 8.058, "b": 7.982, "c": 11.141, "alpha": 89.4, "beta": 77.71, "gamma": 67.07}, "sites": [["N", "2i", 0.1067, 0.7274, 0.051], ["N", "2i", 0.2012, 0.5031, 0.6921], ["H", "2i", 0.0553, 0.3673, 0.3627], ["H", "2i", 0.0552, 0.393, 0.6056], ["H", "2i", 0.0954, 0.1966, 0.7894], ["H", "2i", 0.1676, 0.6065, 0.7574], ["H", "2i", 0.2081, 0.0054, 0.6332], ["H", "2i", 0.2321, 0.6557, 0.5381], ["H", "2i", 0.296, 0.2475, 0.1686], ["H", "2i", 0.2968, 0.0248, 0.4083], ["H", "2i", 0.3039, 0.989, 0.0238], ["H", "2i", 0.3207, 0.6297, 0.8976], ["H", "2i", 0.3191, 0.0479, 0.8834], ["H", "2i", 0.3044, 0.3444, 0.4531], ["H", "2i", 0.3376, 0.274, 0.7405], ["H", "2i", 0.3955, 0.7059, 0.6901], ["H", "2i", 0.4489, 0.3141, 0.9655], ["H", "2i", 0.4554, 0.5277, 0.3301], ["H", "2i", 0.487, 0.2549, 0.5292], ["H", "2i", 0.4772, 0.8793, 0.235], ["Zn", "1a", 0, 0, 0], ["C", "2i", 0.0244, 0.6909, 0.1591], ["C", "2i", 0.0251, 0.505, 0.6736], ["C", "2i", 0.0509, 0.0093, 0.373], ["C", "2i", 0.0852, 0.5211, 0.2062], ["C", "2i", 0.1039, 0.0229, 0.2371], ["C", "2i", 0.1164, 0.0046, 0.5749], ["C", "2i", 0.1668, 0.014, 0.4488], ["C", "2i", 0.2414, 0.3825, 0.1358], ["C", "2i", 0.2557, 0.5928, 0.9833], ["C", "2i", 0.3268, 0.4188, 0.0223], ["C", "2i", 0.3171, 0.5385, 0.5819], ["C", "2i", 0.4087, 0.3753, 0.4861], ["C", "2i", 0.4633, 0.5868, 0.6228], ["O", "2i", 0.027, 0.9096, 0.8178], ["O", "2i", 0.2731, 0.9677, 0.1857], ["O", "2i", 0.2814, 0.9698, 0.943], ["O", "2i", 0.3977, 0.144, 0.7557]], "relaxed_in": "r²SCAN+rVV10", "starting_structure": "a measured one from the Crystallography Open Database"}, "ground_state": {"method": "r²SCAN+rVV10", "program": "dft", "energy_above_hull_meV_per_atom": 127, "magnetic_order": "none"}, "notes_on_the_results": {"notes": ["By Löwdin's projections, N1's p orbital along the axis of Vzz holds 1.59 electrons, and the two across it 1.19 each on average; N2's p orbital along the axis of Vzz holds 1.67 electrons, and the two across it 1.19 each on average. These counts move charge from anions to cations, so they compare only between sites with like neighbours, and to about 0.03 electron. In our tests such counts followed large changes of a gradient, but not always those of about 10%.", "Where the asymmetry is near 1, Vzz's sign and axis say little.", "The remaining notes are on the crystal's structure and ground state.", "Its volume ends 7% smaller than in the measured structure from which it began. The calculation leaves out thermal and zero-point expansion."]}, "run_times": {"this_property": ["r²SCAN+rVV10 single point with electric field gradients (75 atoms, 75 k-points): 36 s on 16 vCPUs (AMD EPYC).", "r²SCAN+rVV10 single point (75 atoms, 75 k-points): 54 s on 16 vCPUs (AMD EPYC).", "Together these used 24 vCPU-minutes."]}}